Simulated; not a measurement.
{"formula": "Na3Co2SbO6", "space_group": "C2/m", "property": "refractive index and optical absorption", "method": {"name": "r²SCAN+U by independent particles, moved to HSE06's gap, without excitons, local fields, phonons or spin–orbit coupling", "program": "dft", "known_error": "We have no test on magnets, and in our tests on 54 other crystals with direct gaps over 1.2 eV, it missed the refractive index measured below the gap by 3% on average."}, "notes": ["In a magnet one shift for all transitions is crude, and those within an ion's own shell, which colour many such crystals, are missing. If p, d or f levels of Sb form a band edge, spin–orbit coupling mixes them, which can brighten a weak or forbidden transition, though not one that parity forbids, and can shrink the spread between polarisations.", "The onsets share the error of HSE06's gap. In our tests on 44 magnetic insulators of 3d metals, HSE06 missed the measured gap, mostly an edge of absorption, by 0.7 eV on average, and was usually too wide.", "The remaining notes are on the crystal's structure and ground state.", "In our tests on oxides, the gap in r²SCAN with a U missed measured ones by 0.5 eV on average, and was about as often too wide as too narrow.", "r²SCAN+U can choose the wrong magnetic order, or give one to a crystal that really has none."], "caution": "The crystal's structure or ground state is in some doubt; see the notes after the results.", "structure": {"cell": {"a": 5.376, "b": 9.295, "c": 5.617, "beta": 108.65}, "sites": [["Na", "2a", 0, 0, 0], ["Na", "4g", 0, 0.3261, 0], ["Co", "4h", 0, 0.1662, 0.5], ["Sb", "2d", 0, 0.5, 0.5], ["O", "4i", 0.2546, 0, 0.7052], ["O", "8j", 0.2259, 0.3426, 0.7061]], "relaxed_in": "r²SCAN+U (U = 2.3 eV on Co)", "starting_structure": "a calculated one from the Materials Project"}, "values": {"refractive_index_at_long_wavelengths": 1.85, "electronic_permittivity": 3.43, "refractive_index_at_589_nm": 1.89, "refractive_index_at_589_nm_by_polarisation": {"perpendicular to the ab plane": 1.81, "along b": 1.93, "along a": 1.93}, "birefringence_at_long_wavelengths": 0.099, "birefringence_at_589_nm": 0.111, "abbe_number": 32, "onset_of_direct_absorption_at_1_per_μm_eV": 3.97, "onset_above_band_gap_eV": 0.98, "onset_of_direct_absorption_at_10_per_μm_eV": 5.17, "direct_absorption_at_589_nm_per_μm": 0, "efficiency_of_an_ideal_solar_cell_0.5_μm_thick_by_direct_absorption_percent": 0.5}, "ground_state": {"method": "r²SCAN+U", "program": "dft", "energy_above_hull_meV_per_atom": 0, "magnetic_order": "ferromagnetic", "kind_of_order_is_decided_in_this_method": false}, "notes_on_the_results": {"notes": ["Every transition is moved up by 0.71 eV, which makes the least direct gap 3.19 eV, as in HSE06. The band gap in HSE06 is 2.99 eV, and without phonons nothing is absorbed between the two.", "The transition across r²SCAN+U's least direct gap, at Γ, is weak: its Kane energy 2|p|²/m is 0.07 eV, as a mean over polarisations. That is summed over the 2 transitions within about 0.03 eV of the lowest. The first transition at that point whose mean Kane energy is 1 eV or more lies 1.41 eV higher.", "Direct absorption that is under 1 per μm, but can still matter in a thick piece, begins at the least direct gap of 3.19 eV.", "Some polarisation reaches 1 per μm at 3.85 eV, and at 4.60 eV all of them do, a spread of 0.74 eV. The first polarisation lies along b and the last perpendicular to the ab plane, 90° apart.", "Up to 10 eV, the mean ε₂, smoothed, has peaks of 2.7 at 6.7 eV, 3.1 at 7.4 eV, 3.5 at 8.0 eV and 2.8 at 8.9 eV.", "Sunlight (AM1.5G) offers 1.9 mA/cm² above the band gap of 2.99 eV, of which a film 500 nm thick on a mirror, with no reflection at its front, absorbs 0.2 by direct transitions. With only the radiative loss of a perfect absorber with that gap, a film's efficiency would be 0.5%.", "The remaining notes are on the crystal's structure and ground state.", "The magnetic order is undecided, since the lowest states are too close to rank with confidence.", "The gap depends on the order: in r²SCAN+U and on the same k-points, another state, with opposed spins and no net moment, has a gap that is 0.05 eV wider."]}, "run_times": {"this_property": ["HSE06 single point with band energies (12 atoms, 63 k-points, bands at 5 k-points, spin-polarised): 55 s on 16 vCPUs (AMD EPYC).", "r²SCAN+U single point with independent-particle optics, 2 runs (12 atoms, 288 k-points, spin-polarised): 34 s (1 k-point for the optics, 27 empty bands) and 4.7 min (42 empty bands) on 16 vCPUs (AMD EPYC).", "Together these used 98 vCPU-minutes."]}}